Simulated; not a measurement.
{"formula": "PdIn", "space_group": "Pm-3m", "property": "dilute substitutional solute", "of": {"solute": "Pt"}, "method": {"name": "r²SCAN supercell, relaxed in a fixed cell and corrected for its strain", "program": "dft", "known_error": "In pure non-magnetic metals, plain r²SCAN missed 22 measured heats of solution by 0.13 eV on average and up to 0.5, 32 changes of volume by 0.6 Å³ and up to 3.8, with transition metals' the worst, and 18 bindings with a vacancy by 0.07 eV and up to 0.2, and all three heats at saturation were 0.3 to 0.7 eV too high; no compound was checked."}, "notes": ["One atom of Pt took the place of one of Pd or In in a supercell of 54 atoms that repeats every 9.8 Å, and the atoms were relaxed in the fixed cell. Each of two unlike sites was calculated.", "The remaining notes are on the crystal's structure and ground state.", "A real form can lie above another if it is made at high pressure or temperature. DFT can also misrank two forms, as r²SCAN puts rutile above anatase, and hcp Co above bcc."], "caution": "The crystal's structure or ground state is in some doubt; see the notes after the results.", "values": {"replaces": "Pd", "heat_of_solution_from_its_element_eV": -0.54, "chemical_potential_of_the_replaced_atom_for_that_heat_from_its_element_eV": -0.66, "heat_of_solution_at_saturation_eV": 0.31, "change_of_volume_Å3_per_solute_atom": 0.7, "strongest_binding_with_a_neighbouring_vacancy_that_is_not_rare_at_that_chemical_potential_eV": 0.07, "that_vacancy_is_of": "Pd"}, "structure": {"cell": {"a": 3.267}, "sites": [["Pd", "1a", 0, 0, 0], ["In", "1b", 0.5, 0.5, 0.5]], "relaxed_in": "r²SCAN", "starting_structure": "a calculated one from the Materials Project"}, "ground_state": {"method": "r²SCAN", "program": "dft", "energy_above_hull_meV_per_atom": 6, "magnetic_order": "none"}, "notes_on_the_results": {"notes": ["Its heat of solution on Pd is −0.54 eV, counted from fcc Pt (space group Fm-3m), so dissolving it gives off heat. That is for the growth of the host that favours the solute most, with a chemical potential, counted from the element at 0 K, of −0.66 eV for Pd, in equilibrium with solid Pd₁₃In₉ (structure by analogy) and solid Pd₂In₃ from the Materials Project. The heat would be −0.05 eV on In, in the growth that favours each. At saturation the heat on Pd is 0.31 eV, with chemical potentials, counted from the elements at 0 K, of −0.85 eV for Pt and −0.66 eV for Pd, in equilibrium with solid Pd₁₃In₉ (structure by analogy), solid Pd₂In₃ from the Materials Project and solid PtIn₂ from the Materials Project. That heat depends on how stable solid Pd₁₃In₉ really is, for which only a predicted structure was used. The higher the heat at saturation, the less dissolves.", "With the Pt on Pd, relaxing moves the nearest atoms: 8 In by 0.01 Å inwards; 6 Pd by 0.04 Å outwards. The Pt stays on the site, and as nearest neighbours has 8 In at 2.82 Å and 6 Pd at 3.31 Å. By the cell's stress and the host's bulk modulus, each atom of Pt would swell the crystal by 0.7 Å³, or 4% of a mean atom's volume. The Pt has next to no moment.", "On In the Pt would change the volume by −4.0 Å³, and has 8 Pd at 3.00 Å and 6 In at 3.04 Å.", "Its binding energy with a vacancy of Pd at 3.27 Å is 0.07 eV, so they attract. There the Pt, which is on Pd, moves 0.02 Å away from the empty site. With other neighbours it is 0.05 eV for In at 2.83 Å. Each is counted from the solute and the vacancy in cells of their own, with every cell corrected for its strain. A lone vacancy takes 0.14 eV on Pd and 0.89 eV on In, in the growth for which the heat of solution is given. A kind that takes over 0.3 eV more than the cheapest is rare, and its binding doesn't count.", "No site between the atoms was calculated. Each cell was relaxed again after the Pt, or a lone vacancy's neighbour, had been pushed 0.3 Å off its place, so that no symmetry could hold it. That gained no more than 0.02 eV. A lower form may still have been missed. Zero-point motion and the entropy of vibrations are left out.", "The remaining notes are on the crystal's structure and ground state.", "Another structure of this formula, one built by analogy with a form of PdAl, in space group P2_13, lies 6 meV per atom below the crystal."]}, "run_times": {"this_property": ["Choice of a supercell: 4 s on 16 vCPUs (AMD EPYC).", "r²SCAN single point (2 atoms, 6,912 k-points): 6 s on 4 vCPUs (AMD EPYC).", "r²SCAN single point, 2 runs (2 atoms, 6,912 k-points): 7 to 9 s each on 4 vCPUs (AMD EPYC).", "r²SCAN single point, 14 runs: from 22 s (54 atoms, 3×3×3 k-mesh, spin-polarised) to 2.0 min (53 atoms, 256 k-points) on 16 vCPUs, summing to 12 min.", "r²SCAN relaxation in a fixed cell, 18 runs (3×3×3 k-mesh): from 9 s (54 atoms, 3 steps) to 1.7 min (53 atoms, 5 steps) on 16 vCPUs, summing to 13 min.", "Together these used 6.7 vCPU-hours.", "Its runs, timed or not, include those on the perfect crystal, but not any shared ones behind its elements' energies and its competing phases."]}}